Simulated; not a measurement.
{"material": "amorphous SiO₂/largely crystalline HfO₂ with an oxide layer of 75% B and 25% Ce", "family": "dipole layers between amorphous silica and largely crystalline hafnia", "design": {"dopant": "B", "codopant": "Ce", "share": 25}, "added_cations_1e14_per_cm2": {"B": 5.44, "Ce": 1.81}, "method": "Learned potentials made this structure. NEP89 quenched the two films, and PET-MAD relaxed them, and then, with every mass set to 25 u, melted the middle of the stack at 5000 K, held it at 3200 K for 4.5 ps, cooled it to 1400 K in 9 ps and then to 100 K, and relaxed it. r²SCAN at 500 eV (PAW, Γ point, dipole correction) then relaxed it for up to 12 steps, towards 0.12 eV/Å. Atoms tagged 0 stayed where the potentials put them, and those tagged 2 moved as one body. The undoped stacks' and crystalline oxides' values were calculated beforehand in the DFT code, with the same PAW files. A threshold shift is the vacuum step of a blank, which is the same stack with a layer of HfO₂, less this stack's.", "check_against_measurements": "This method missed its check: for six elements, differences between mean shifts were 0.32 V off, where 0.25 was allowed and predicting no change gives 0.44. That supports a large change's direction, and not its size. The other quantities are unchecked. No measured shift was compared for B. No measured shift was compared for Ce.", "limits": "There is no silicon channel, gate metal or fixed charge, and the layer was put at the interface by hand. The potentials have no explicit long-range electrostatics. PET-MAD's energies favour large dipoles more than r²SCAN's do, so it probably exaggerates differences between layers. The slab's free faces can set its gap. The melt's height is fixed by an assumed volume for each oxide, which the added thickness mostly repeats.", "note": "This is one small glass. Its step scatters from glass to glass by 0.6 to 1.2 V, depending on the layer, so only the mean of many is a prediction. A state's shares are as the DFT code divides it among the atoms, and another division would give other shares.", "zero_of_the_shifts": "The blank only adds HfO₂ to HfO₂, which should shift nothing, yet its vacuum step lies 0.26 ± 0.05 V from that of the stack with no layer, for an unknown cause. So the zero of these shifts is unsure by about that much, and those from the blank were mostly more negative than the measured ones.", "threshold_shift_of_all_cells_V": {"mean": -0.508, "standard_error": 0.073, "cells": 122, "mean_from_the_stack_with_no_layer": -0.241}, "r2SCAN": {"vacuum_step_hafnia_less_silica_eV": -1.325, "slab_gap_eV": 1.643, "highest_filled_state_shares": {"O": 0.91, "Si": 0.0, "Hf": 0.02, "B": 0.01, "Ce": 0.05}, "lowest_empty_state_shares": {"O": 0.03, "Si": 0.0, "Hf": 0.0, "B": 0.0, "Ce": 0.96}, "threshold_shift_V": 0.058, "largest_force_left_eV_per_angstrom": 0.047, "dopants": {"B": {"effective_coordination_number": 2.98, "oxygen_bond_angstrom": 1.374, "share_of_its_oxygens_on_Si": 0.18, "share_of_its_oxygens_on_Hf": 0.59}, "Ce": {"effective_coordination_number": 5.21, "oxygen_bond_angstrom": 2.272, "share_of_its_oxygens_on_Si": 0.08, "share_of_its_oxygens_on_Hf": 0.77}}, "Si_O_Si_bridges": 45, "oxygens_on_one_Si": 6, "O_O_bonds": 0}, "structure_from_the_learned_potentials": {"cell_angstrom": [10.5, 10.5, 29.0], "elements": "O O Si O O O O O O Si Si O Si Si Si O O O Si O O O Si O O O Si Si O O Si O O O Si O Si O O Si O O O O O Si O Si O Si Si O O Si Si Si O O O O O Si O O O O Si Si O O O O Hf O O Hf Hf O O Hf O O O Hf O O O O O O O O O Hf O O O Hf Hf O O Hf O Hf O O Hf O Hf O Hf O O O Hf O Hf Hf O O O O O Hf Hf O Hf Hf Hf Hf O O O O O O Hf O O O O Hf O O O O O O B O O B O O B Ce B O B O O Ce O O B", "tags": "011110111000001011111011111000010110111000100010011000110110111011010101211221211111222112112222112221111222212121111222221121121111112211222222111111111111111111111", "positions_angstrom": [[4.499, 5.243, 8.137], [2.001, 2.495, 9.812], [8.203, 4.132, 14.406], [6.701, 7.964, 18.709], [3.14, 8.516, 11.78], [5.368, 9.921, 7.967], [7.578, 5.296, 13.458], [8.997, 0.614, 9.77], [10.47, 6.604, 10.579], [0.792, 3.009, 8.788], [7.914, 2.068, 6.513], [8.447, 5.785, 8.647], [2.76, 0.124, 5.773], [0.438, 2.083, 6.003], [8.979, 6.787, 9.84], [2.792, 8.955, 5.36], [0.869, 8.467, 12.498], [9.032, 8.352, 9.332], [0.465, 6.932, 12.112], [7.967, 6.525, 11.089], [0.62, 9.648, 10.389], [0.823, 3.657, 5.618], [4.414, 8.427, 10.766], [5.944, 1.209, 9.913], [8.565, 9.413, 11.607], [7.512, 2.672, 11.007], [2.711, 2.118, 11.271], [3.788, 9.513, 8.161], [1.086, 4.467, 8.069], [6.609, 2.054, 5.508], [2.963, 7.455, 6.19], [4.795, 6.964, 10.131], [4.731, 3.863, 5.883], [4.367, 2.359, 11.335], [4.566, 5.371, 9.785], [4.02, 1.155, 5.355], [2.813, 4.78, 12.35], [9.003, 3.088, 13.51], [5.834, 8.995, 11.26], [8.201, 5.135, 7.19], [9.337, 1.757, 5.76], [6.716, 5.608, 6.621], [9.857, 1.67, 11.907], [8.079, 3.522, 7.218], [2.84, 0.066, 7.392], [6.01, 0.874, 8.383], [5.69, 4.211, 10.132], [5.057, 2.26, 6.041], [9.622, 5.495, 6.42], [8.991, 2.044, 10.588], [5.863, 2.666, 10.658], [3.342, 8.028, 7.668], [1.396, 0.926, 5.313], [5.08, 5.308, 6.608], [1.793, 9.514, 11.573], [8.098, 6.602, 12.713], [7.493, 1.018, 7.704], [2.294, 0.582, 11.747], [3.88, 4.957, 13.55], [1.676, 6.366, 6.207], [3.32, 5.052, 10.797], [7.089, 9.234, 12.266], [9.887, 3.059, 9.646], [4.261, 6.503, 5.81], [3.681, 9.489, 9.743], [1.58, 5.866, 12.643], [0.707, 5.04, 6.557], [9.475, 9.648, 10.268], [0.707, 1.94, 7.585], [2.179, 3.265, 12.313], [5.08, 1.998, 7.654], [6.738, 0.042, 13.122], [9.014, 4.782, 22.148], [5.234, 10.004, 20.027], [8.842, 9.677, 16.003], [3.763, 2.195, 23.254], [7.263, 2.196, 23.256], [8.77, 2.157, 16.489], [5.512, 6.144, 23.629], [5.112, 8.983, 18.24], [1.969, 5.192, 20.034], [10.294, 1.175, 14.183], [5.812, 5.994, 16.11], [0.486, 6.541, 19.411], [0.259, 8.918, 21.872], [9.015, 3.339, 23.678], [3.762, 8.917, 21.869], [7.189, 3.149, 18.081], [0.353, 5.424, 17.685], [3.766, 6.196, 21.67], [8.637, 4.448, 19.852], [7.731, 5.75, 17.525], [7.257, 8.916, 21.87], [9.007, 10.03, 22.155], [7.26, 6.197, 21.67], [9.008, 0.896, 23.628], [5.479, 2.371, 20.014], [8.996, 4.009, 17.464], [5.51, 10.034, 22.158], [7.267, 3.667, 21.862], [2.012, 3.337, 23.671], [0.422, 1.331, 19.452], [4.442, 0.317, 13.88], [1.907, 3.424, 17.408], [4.46, 2.951, 16.019], [0.263, 6.198, 21.669], [5.515, 4.784, 22.147], [5.511, 0.899, 23.634], [0.259, 7.441, 23.258], [8.949, 1.377, 19.804], [3.761, 7.442, 23.258], [1.864, 10.277, 20.079], [9.007, 8.585, 23.683], [5.706, 5.15, 20.024], [6.295, 2.225, 16.472], [4.055, 7.437, 18.83], [10.065, 0.743, 16.137], [0.261, 2.194, 23.252], [2.01, 6.142, 23.625], [3.765, 3.666, 21.86], [2.011, 0.895, 23.625], [0.259, 0.947, 21.669], [0.24, 0.155, 17.97], [7.44, 2.622, 19.982], [7.257, 7.441, 23.259], [1.464, 8.175, 18.982], [4.147, 4.992, 15.57], [2.01, 10.029, 22.153], [7.448, 6.363, 19.498], [3.868, 5.663, 19.424], [5.086, 0.799, 17.681], [9.2, 7.199, 19.739], [4.527, 8.76, 16.239], [3.071, 9.883, 18.196], [3.768, 0.947, 21.671], [2.01, 8.584, 23.681], [4.089, 1.133, 19.51], [1.71, 1.735, 16.282], [7.258, 0.947, 21.672], [0.263, 3.667, 21.858], [5.508, 8.588, 23.687], [2.014, 4.781, 22.147], [9.011, 6.144, 23.626], [5.513, 3.341, 23.673], [7.257, 7.896, 13.183], [9.945, 7.619, 16.135], [2.415, 2.244, 19.05], [9.7, 6.666, 13.129], [7.013, 6.478, 16.522], [3.06, 6.873, 15.688], [3.515, 4.725, 17.702], [2.071, 9.396, 18.997], [9.285, 4.723, 15.523], [7.554, 7.645, 16.044], [9.738, 1.955, 13.251], [0.748, 6.206, 15.476], [3.329, 8.224, 15.776], [6.914, 3.573, 15.16], [5.785, 0.318, 14.079], [2.372, 9.146, 15.42], [6.224, 0.629, 15.333], [3.508, 0.471, 15.827], [0.096, 2.996, 18.245], [1.978, 4.491, 15.605], [8.755, 8.338, 16.087]]}, "structure_after_r2SCAN": {"cell_angstrom": [10.5, 10.5, 29.0], "elements": "O O Si O O O O O O Si Si O Si Si Si O O O Si O O O Si O O O Si Si O O Si O O O Si O Si O O Si O O O O O Si O Si O Si Si O O Si Si Si O O O O O Si O O O O Si Si O O O O Hf O O Hf Hf O O Hf O O O Hf O O O O O O O O O Hf O O O Hf Hf O O Hf O Hf O O Hf O Hf O Hf O O O Hf O Hf Hf O O O O O Hf Hf O Hf Hf Hf Hf O O O O O O Hf O O O O Hf O O O O O O B O O B O O B Ce B O B O O Ce O O B", "tags": "011110111000001011111011111000010110111000100010011000110110111011010101211221211111222112112222112221111222212121111222221121121111112211222222111111111111111111111", "positions_angstrom": [[4.499, 5.243, 8.137], [1.992, 2.469, 9.794], [7.87, 4.086, 14.372], [6.194, 8.054, 18.65], [2.959, 8.448, 11.707], [5.368, 9.921, 7.967], [7.36, 5.232, 13.338], [8.91, 0.646, 9.796], [10.346, 6.646, 10.557], [0.792, 3.009, 8.788], [7.914, 2.068, 6.513], [8.447, 5.785, 8.647], [2.76, 0.124, 5.773], [0.438, 2.083, 6.003], [8.867, 6.822, 9.829], [2.792, 8.955, 5.36], [0.726, 8.428, 12.544], [8.858, 8.393, 9.362], [0.322, 6.909, 12.095], [7.831, 6.526, 11.047], [0.451, 9.616, 10.44], [0.823, 3.657, 5.618], [4.288, 8.398, 10.763], [5.909, 1.196, 9.914], [8.375, 9.477, 11.646], [7.452, 2.699, 10.982], [2.654, 2.063, 11.262], [3.788, 9.513, 8.161], [1.086, 4.467, 8.069], [6.609, 2.054, 5.508], [2.963, 7.455, 6.19], [4.691, 6.94, 10.14], [4.731, 3.863, 5.883], [4.31, 2.308, 11.344], [4.485, 5.351, 9.783], [4.02, 1.155, 5.355], [2.655, 4.751, 12.296], [8.711, 3.009, 13.56], [5.687, 8.956, 11.312], [8.201, 5.135, 7.19], [9.337, 1.757, 5.76], [6.716, 5.608, 6.621], [9.765, 1.739, 11.933], [8.079, 3.522, 7.218], [2.84, 0.066, 7.392], [6.01, 0.874, 8.383], [5.599, 4.194, 10.155], [5.057, 2.26, 6.041], [9.622, 5.495, 6.42], [8.941, 2.085, 10.583], [5.799, 2.65, 10.66], [3.342, 8.028, 7.668], [1.396, 0.926, 5.313], [5.08, 5.308, 6.608], [1.639, 9.476, 11.59], [7.935, 6.551, 12.666], [7.493, 1.018, 7.704], [2.176, 0.537, 11.722], [3.648, 4.994, 13.541], [1.676, 6.366, 6.207], [3.214, 5.011, 10.764], [6.92, 9.213, 12.327], [9.882, 3.061, 9.643], [4.261, 6.503, 5.81], [3.647, 9.501, 9.736], [1.4, 5.797, 12.547], [0.707, 5.04, 6.557], [9.31, 9.67, 10.312], [0.707, 1.94, 7.585], [2.101, 3.206, 12.3], [5.08, 1.998, 7.654], [6.489, -0.052, 13.253], [8.49, 4.935, 22.116], [4.715, 10.112, 19.997], [8.346, 9.753, 15.99], [3.238, 2.348, 23.221], [6.738, 2.349, 23.223], [8.352, 2.219, 16.478], [4.987, 6.298, 23.596], [4.603, 9.082, 18.219], [1.452, 5.336, 20.001], [10.01, 1.1, 14.2], [5.361, 6.028, 16.094], [-0.025, 6.674, 19.379], [-0.266, 9.072, 21.84], [8.491, 3.493, 23.645], [3.238, 9.071, 21.836], [6.705, 3.228, 18.034], [-0.113, 5.551, 17.642], [3.242, 6.349, 21.637], [8.108, 4.565, 19.815], [7.278, 5.84, 17.491], [6.732, 9.07, 21.838], [8.483, 10.184, 22.123], [6.736, 6.351, 21.637], [8.484, 1.049, 23.595], [4.946, 2.48, 19.967], [8.514, 4.083, 17.448], [4.986, 10.187, 22.126], [6.743, 3.821, 21.829], [1.487, 3.49, 23.639], [-0.101, 1.456, 19.442], [4.106, 0.18, 13.824], [1.424, 3.515, 17.398], [4.017, 3.042, 15.96], [-0.261, 6.352, 21.636], [4.991, 4.937, 22.114], [4.987, 1.052, 23.602], [-0.265, 7.594, 23.226], [8.425, 1.516, 19.776], [3.237, 7.595, 23.226], [1.356, 10.404, 20.049], [8.482, 8.739, 23.65], [5.196, 5.271, 19.989], [5.825, 2.306, 16.435], [3.527, 7.543, 18.796], [9.613, 0.78, 16.145], [-0.263, 2.348, 23.219], [1.486, 6.295, 23.592], [3.241, 3.819, 21.827], [1.486, 1.049, 23.592], [-0.266, 1.1, 21.636], [-0.247, 0.244, 17.986], [6.899, 2.749, 19.96], [6.733, 7.595, 23.227], [0.933, 8.308, 18.939], [3.695, 5.071, 15.554], [1.486, 10.182, 22.12], [6.939, 6.468, 19.459], [3.358, 5.777, 19.399], [4.57, 0.909, 17.64], [8.686, 7.304, 19.7], [4.033, 8.828, 16.229], [2.564, 9.995, 18.168], [3.244, 1.1, 21.638], [1.486, 8.738, 23.648], [3.558, 1.229, 19.473], [1.265, 1.812, 16.302], [6.734, 1.101, 21.639], [-0.261, 3.82, 21.825], [4.984, 8.742, 23.654], [1.49, 4.934, 22.114], [8.487, 6.297, 23.594], [4.989, 3.495, 23.64], [7.145, 7.851, 13.192], [9.439, 7.691, 16.032], [1.903, 2.365, 19.048], [9.54, 6.599, 13.095], [6.549, 6.546, 16.496], [2.586, 6.947, 15.646], [3.033, 4.808, 17.69], [1.548, 9.527, 18.956], [8.876, 4.753, 15.507], [7.049, 7.724, 16.006], [9.508, 1.927, 13.273], [0.29, 6.272, 15.459], [2.843, 8.303, 15.754], [6.531, 3.576, 15.078], [5.432, 0.245, 14.092], [1.887, 9.226, 15.406], [5.752, 0.684, 15.348], [3.061, 0.555, 15.739], [-0.383, 3.127, 18.253], [1.537, 4.556, 15.568], [8.25, 8.41, 16.027]]}, "run_times": ["melt and quench of 2 cells with the learned potential PET-MAD, 64 runs (165 atoms): 2,127 to 4,550 s each on 4 vCPUs (AMD EPYC, Intel Xeon).", "r²SCAN relaxation, 126 runs (165 atoms): 375 to 9,217 s each on 16 vCPUs (AMD EPYC, Intel Xeon).", "HSE06 single point, 3 runs (165 atoms): 893 to 955 s each on 16 vCPUs (Intel Xeon).", "r²SCAN relaxation, with no result as it passed its time limit: 21,604 s on 16 vCPUs (Intel Xeon)."]}